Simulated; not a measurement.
{"formula": "TmAu3Al7", "space_group": "R-3c", "property": "electron–phonon coupling and superconductivity", "method": {"name": "Harmonic phonons and their coupling to the electrons by linear response in r²SCAN, without spin–orbit coupling, and then the isotropic Eliashberg equations, with an assumed μ* of 0.13, the conventional value (arXiv:cond-mat/9604124), which we take at the phonons' root mean square energy", "program": "our DFT code", "known_error": "In our tests on 39 superconductors it gave 0.3 to 5.5 times the measured transition temperature, and typically 1.3 times, on 20 its λ was typically 1.5 times the value inferred from experiment, and a few metals that hardly superconduct, or don't, got transitions of up to 12 K, but no crystal in those tests has 4f moments."}, "notes": ["The mesh of phonons stands for a supercell 12 Å wide. The electrons' smearing of 0.4 eV, with which the phonons were calculated, can hide a weak charge-density wave. For the sums over the Fermi surface, the phonons and their coupling were interpolated onto a much denser mesh.", "With an eighth of the points on the mesh for the Fermi surface, λ comes out within 1%. The full mesh's density of states is within 3% of the converged one. The phonons' own mesh wasn't refined. At q = (0, 0, 1.5) and q = (0.5, 0, 0.5) in the reciprocal axes of the cell that is given, where a distortion would double the primitive cell, the phonons are merely interpolated, so an instability there could be missed.", "The 4f moments of Tm, which would break the pairs and could remove any transition, are left out. Spin–orbit coupling is left out, which may matter with Au.", "A transition temperature of zero means that none was found down to 0.1 K.", "The remaining notes are on the crystal's structure and ground state.", "Tm is calculated as trivalent, with its 4f electrons held in the core, so their moment and levels are left out. Its PAW file is pslibrary's, regenerated with an added f projector that was set by agreement with VASP.", "The ground state's values with spin–orbit coupling are our DFT code's without it, plus the changes that VASP finds in r²SCAN, since our DFT code can't add it with our PAW files that hold 4f electrons in the core."], "structure": {"cell": {"a": 8.026, "c": 20.908}, "sites": [["Tm", "6b", 0, 0, 0], ["Au", "18e", 0.3261, 0, 0.25], ["Al", "6a", 0, 0, 0.25], ["Al", "36f", 0.0099, 0.2052, 0.1372]], "relaxed_in": "r²SCAN", "starting_structure": "a measured one from the Crystallography Open Database"}, "values": {"electron_phonon_coupling_lambda": 0.22, "lambda_by_the_element_that_moves": {"Tm": 0.03, "Au": 0.07, "Al": 0.12}, "three_lowest_branches_share_of_lambda_percent": 11, "most_strongly_coupled_share_of_the_zone_that_gives_half_of_lambda_percent": 46, "superconducting_temperature_without_4f_moments_K": 0.0, "superconducting_temperature_at_other_mu_star_without_4f_moments_K": {"0.10": 0, "0.16": 0}, "superconducting_temperature_anisotropic_without_4f_moments_K": 0.0, "sommerfeld_coefficient_with_phonon_enhancement_mJ_per_K2_per_mol_of_formula_units": 5.9, "states_of_both_spins_at_fermi_level_per_eV_per_atom": 0.19, "plasma_energy_eV": 3.6, "root_mean_square_fermi_speed_1e6_m_per_s": 0.69, "coupling_weighted_logarithmic_mean_phonon_energy_meV": 18, "coupling_weighted_root_mean_square_phonon_energy_meV": 26, "lambda_times_mean_square_phonon_energy_meV2": 140, "phonon_energy_below_which_half_of_lambda_lies_meV": 19, "highest_phonon_energy_meV": 46}, "ground_state": {"method": "r²SCAN", "program": "our DFT code", "energy_above_hull_meV_per_atom": 0, "magnetic_order_without_4f_moments": "none"}, "run_times": {"this_property": ["Our DFT code, r²SCAN single point (22 atoms, 3×3×3 k-mesh): 15 s on 4 vCPUs (Intel Xeon).", "Our DFT code, r²SCAN single point (22 atoms, 6×6×6 k-mesh): 9 s on 16 vCPUs (Intel Xeon).", "Our DFT code, r²SCAN relaxation (22 atoms, 100 k-points, 2 steps): 7 s on 16 vCPUs (AMD EPYC).", "Our DFT code, r²SCAN DFPT electron–phonon coupling with its ground state, Boltzmann resistivity and Eliashberg equations (22 atoms, 108 k-points, 4-point q-mesh, 2,048-point fine k- and q-mesh): 79 min on 60 vCPUs (Intel Xeon).", "Together these used 79 vCPU-hours."]}}